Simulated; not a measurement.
{"formula": "Sc4Co7Ge6", "space_group": "Im-3m", "property": "electric field gradients and quadrupole couplings", "method": {"name": "r²SCAN", "program": "dft", "known_error": "In our tests on 74 crystals, none a known magnet or with a U, 83 quadrupole couplings lay typically 10% from the measured ones, but small ones can be far off, and in four salts with nearly degenerate d orbitals Fe's Mössbauer splittings were mostly 1.6 to 3 times too large."}, "notes": ["The gradients are for atoms at rest. Vzz is the tensor's principal value of largest size. A coupling is the size of eQVzz/h, for the isotope's tabulated quadrupole moment Q (Stone, IAEA, INDC(NDS)-0833, 2021). A site's number counts its element's sites in the structure's order.", "The remaining notes are on the crystal's structure and ground state.", "r²SCAN can give a metal moments that are too large, or that the real one lacks, and can choose the wrong order."], "caution": "Some of these results are doubtful; see the notes after them.", "structure": {"cell": {"a": 7.806}, "sites": [["Sc", "8c", 0.25, 0.25, 0.25], ["Co", "2a", 0, 0, 0], ["Co", "12d", 0.25, 0, 0.5], ["Ge", "12e", 0.3155, 0, 0]], "relaxed_in": "r²SCAN", "starting_structure": "a calculated one from the Materials Project"}, "values": {"sites": {"Sc": {"Vzz_1e21_V_per_m2": 5.28, "asymmetry": 0.06, "Vzz_axis": "along ⟨111⟩", "isotope": "45Sc", "quadrupole_coupling_size_MHz": 28.1, "highest_NQR_line_MHz": 6.01}, "Co1": {"Vzz_1e21_V_per_m2": -0.55, "asymmetry": 0.0, "isotope": "59Co", "quadrupole_coupling_size_MHz": 5.54, "highest_NQR_line_MHz": 1.19}, "Co2": {"Vzz_1e21_V_per_m2": 4.93, "asymmetry": 0.46, "isotope": "59Co", "quadrupole_coupling_size_MHz": 50.1, "highest_NQR_line_MHz": 10.5}, "Ge": {"Vzz_1e21_V_per_m2": 3.0, "asymmetry": 0.0, "isotope": "73Ge", "quadrupole_coupling_size_MHz": 14.2, "highest_NQR_line_MHz": 2.37}}}, "ground_state": {"method": "r²SCAN", "program": "dft", "energy_above_hull_meV_per_atom": 0, "magnetic_order": "antiferromagnetic"}, "notes_on_the_results": {"notes": ["Among the atoms of Sc, Vzz lies along 4 different directions.", "At Co1, Co2 and Ge, a coarser mesh of k-points may change the gradient by up to a quarter, or by 0.04 × 10²¹ V/m² where it is small.", "The gradients are those of the magnetic state, whose order, uneven filling of the orbitals or slight distortion can give a site a gradient or an asymmetry that the structure's symmetry forbids. Where it makes a site's atoms differ, the largest is given. Vzz runs from +2.82 to +3.00 at Ge. An NQR line leaves out the hyperfine field of that order, which would split it.", "The remaining notes are on the crystal's structure and ground state.", "A non-collinear magnetic order, of which none was calculated, is likely to be lower.", "In its magnetic order, a distortion strains the crystal by up to 0.2%, which is averaged out in the structure that is given."]}, "run_times": {"this_property": ["r²SCAN single point with electric field gradients, 2 runs (34 atoms, spin-polarised): 56 s (108 k-points) and 94 s (250 k-points) on 16 vCPUs (AMD EPYC)."]}}